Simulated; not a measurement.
{"formula": "Bi7O5F11", "space_group": "C2", "property": "the band gap in the modified Becke–Johnson potential, a semilocal stand-in for a hybrid", "method": {"name": "the mBJ potential, starting from the crystal as relaxed in r²SCAN", "program": "VASP 6.6.1", "run_in": "mBJ", "in_general": "Tran and Blaha's potential (2009) is made for gaps. It is self-consistent on the ground state's structure and magnetic order, without spin–orbit coupling. In our tests against measured gaps, it erred by 0.2 eV without bias for 29 common s–p semiconductors, where r²SCAN was 0.55 too low. mBJ averaged 0.7 too low for wide-gap insulators, 0.4 for empty d shells and 1.3 for copper(I). Open d shells can be far off. VASP gives the potential and its levels, and our own scripts find the band edges.", "caveats": ["The authors of mBJ fitted its two parameters to the measured band gaps of 23 solids, and this crystal may have been among them."]}, "structure": {"cell": {"a": 13.547, "b": 5.536, "c": 9.178, "beta": 95.73}, "sites": [["Bi", "2a", 0, 0, 0], ["Bi", "4c", 0.0693, 0.6078, 0.7119], ["Bi", "4c", 0.1251, 0.0232, 0.4206], ["Bi", "4c", 0.193, 0.5953, 0.1392], ["O", "2b", 0, 0.8096, 0.5], ["O", "4c", 0.0573, 0.8233, 0.2257], ["O", "4c", 0.107, 0.7295, 0.9499], ["F", "2b", 0, 0.3037, 0.5], ["F", "4c", 0.0578, 0.3321, 0.2169], ["F", "4c", 0.1418, 0.972, 0.6918], ["F", "4c", 0.179, 0.2434, 0.981], ["F", "4c", 0.1894, 0.6587, 0.4643], ["F", "4c", 0.2439, 0.9671, 0.2419]], "relaxed_in": "r²SCAN", "starting_structure": "a measured one from the Crystallography Open Database"}, "values": {"band_gap_in_mBJ_in_eV": 5.37, "excess_of_the_least_direct_gap_over_the_band_gap_in_mBJ_in_eV": 0}, "notes_on_the_results": {"notes": ["Band gap in mBJ, by VASP, on the structure that r²SCAN gave: 5.37 eV, direct, at the zone-boundary point k = (1, 0, 0). Here k is in the reciprocal axes of the conventional cell.", "The potential's strength c, which follows from the cell's mean of |∇ρ|/ρ, is 1.44. Becke and Johnson's own potential has c = 1.", "Band gap in r²SCAN itself, by our DFT code in the ground state: 4.53 eV, indirect, from a point near k = (0, 0.35, 0.5) to the zone-boundary point k = (1, 0, 0)."]}, "run_times": {"this_calculation": ["VASP, mBJ ground state and band-edge search (23 atoms, 30 k-points): 15 min on 16 vCPUs (AMD EPYC)."]}}